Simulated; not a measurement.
{"formula": "NbCoIr2", "space_group": "Cmcm", "property": "magnetic ground state among collinear orders", "method": {"name": "r²SCAN", "program": "dft", "known_error": "On metals of V to Ni other than oxides and halides in our tests, it told rightly whether a magnet has a net moment or is an antiferromagnet in 82 of 96, made strong magnets' net moments 14% too large on average, and gave moments to 13 of 22 that have no magnetic order. Its competing phases and elements may have used any of our builds. Put on one zero, their energies agreed within 0.13 meV per atom in nine of ten, but about one magnetic run in fifty ended in another state."}, "notes": ["The moments are spins alone, and a site's is that within a sphere whose radius is about 0.4 of its atom's shortest bond.", "The values with spin–orbit coupling rest on a further run, with no atom moved and the spins started along c. All the others leave it out.", "r²SCAN puts the magnetic metals Cr, Fe and Co too low in energy beside many of their compounds, so one that has been made can seem unstable, most of all where that element is among its competing phases.", "Plain r²SCAN's moments in the antiferromagnetic metals that we tested were about right where the measured ones are large, but 1 to 2 μB too high where those are about 2 μB or less. Plain r²SCAN also gives moments, small or large, to many metals that have no magnetic order."], "caution": "Some of these results are doubtful; see the notes after them.", "structure": {"cell": {"a": 5.484, "b": 9.396, "c": 4.367}, "sites": [["Nb", "4c", 0, 0.1677, 0.25], ["Co", "4c", 0, 0.6634, 0.25], ["Ir", "8g", 0.2416, 0.4145, 0.25]], "relaxed_in": "r²SCAN", "starting_structure": "a calculated one from the Open Quantum Materials Database"}, "values": {"magnetic_order": "antiferromagnetic", "kind_of_order_is_decided_in_this_method": true, "net_moment_μB_per_formula_unit": 0.0, "site_moments_μB": {"Nb": [0.04, -0.04], "Co": [1.43, -1.43], "Ir": [0.05, -0.05]}, "with_spin_orbit": {"sizes_of_spin_moments_μB": {"Co": 1.41}}, "without_it_on_the_same_k_points": {"sizes_of_spin_moments_μB": {"Co": 1.43}}, "list_of_orders": [{"order": "the ground state's order (spins opposed in all of the Co–Co pairs at 3.75 Å, none at 3.87 Å, all at 5.44 Å and none at 5.47 Å)", "energy_meV_per_magnetic_atom": -85}, {"order": "spins opposed in all of the Co–Co pairs at 3.75 Å, half at 3.87 Å, half at 5.44 Å and all at 5.47 Å", "energy_meV_per_magnetic_atom": -61}, {"order": "spins opposed in none of the Co–Co pairs at 3.75 Å, all at 3.87 Å, all at 5.44 Å and none at 5.47 Å", "energy_meV_per_magnetic_atom": -49}, {"order": "spins opposed in half of the Co–Co pairs at 3.75 Å, half at 3.87 Å, all at 5.44 Å and none at 5.47 Å", "energy_meV_per_magnetic_atom": -44}, {"order": "parallel spins", "energy_meV_per_magnetic_atom": 0}]}, "ground_state": {"method": "r²SCAN", "program": "dft", "energy_above_hull_meV_per_atom": 7}, "notes_on_the_results": {"notes": ["By their coarse meshes of k-points, the list's energies can be several meV off.", "Spins are opposed in all of the Co–Co pairs at 3.77 Å and in none at 3.86 Å. The spins form alternating (101) layers, 1.7 Å apart.", "This is the lowest state found from ten collinear starts. The list's distances and energies, per Co, are from rougher runs with fewer k-points, on the structure relaxed from parallel spins. With the two compared states relaxed and with the full k-points, this state lies 92 meV per Co below parallel spins. The list leaves out further states, from −27 up."]}}